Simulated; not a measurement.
{"formula": "TmAgSe2", "space_group": "P2_12_12_1", "property": "point defect", "of": {"defect": "Tm vacancy"}, "method": {"name": "HSE06 supercell at one k-point, with the atoms held where r²SCAN left them after a search in PBEsol, and corrected for its size", "program": "VASP 6.6.1, with our DFT code for the band gap and the permittivities, and pydefect 0.10.1 for the correction"}, "notes": ["Charges from +3 to −3 were calculated, in a supercell of 64 atoms whose images lie 10.8 Å apart. There, at one mean-value k-point, away from Γ, VASP relaxed 61 defect structures with PBEsol, and then, with r²SCAN, the best at each charge that the defect held. A relaxation stops, often at its first step in the second functional, once it is predicted to gain under 4 meV more in the first or 8 meV in the second, and that gain is counted. One that runs out of steps may have up to 50 meV left. The size correction (after Kumagai and Oba) uses a static permittivity of 14.7 to 17.6 by axis.", "Only the nearest neighbours are listed, so longer bonds may be left out.", "The remaining notes are on the crystal's structure and ground state.", "Tm is calculated as trivalent, with its 4f electrons held in the core, so their moment and levels are left out. Its PAW file is pslibrary's, regenerated with an added f projector that was set by agreement with VASP.", "Tm's empty 4f level may really lie below the conduction band, and narrow the gap.", "r²SCAN puts Cu's and Ag's filled d levels too high, so such a compound's gap is typically 0.6 to 1.1 eV too narrow, and can close."], "caution": "Some of these results are doubtful; see the notes after them.", "values": {"host_band_gap_eV": 2.05, "stable_charges": [-1, -2, -3], "further_charges_may_be_stable": true, "transition_levels": [{"charges": "-1/-2", "above_valence_band_eV": null, "below_conduction_band_eV": null}, {"charges": "-2/-3", "above_valence_band_eV": null, "below_conduction_band_eV": null}]}, "structure": {"cell": {"a": 4.169, "b": 6.803, "c": 13.614}, "sites": [["Ag", "4a", 0.0122, 0.208, 0.3761], ["Tm", "4a", 0.2275, 0.7098, 0.3715], ["Se", "4a", 0.2271, 0.585, 0.7258], ["Se", "4a", 0.2324, 0.9846, 0.5276]], "relaxed_in": "r²SCAN", "starting_structure": "a calculated one from the Materials Project"}, "ground_state": {"method": "r²SCAN", "program": "our DFT code", "energy_above_hull_meV_per_atom": 5, "magnetic_order_without_4f_moments": "none"}, "notes_on_the_results": {"notes": ["VASP then ran HSE06 on seven of the defect's structures and on the perfect cell, with the atoms held. Those are the states that were stable in r²SCAN or might become so, and the hybrid hasn't tested any other charge. The valence-band top is the perfect cell's highest level, moved by r²SCAN's step from its k-point to the true top, and the gap of 2.1 eV is HSE06's by our DFT code. The 4f electrons of Tm are held in the core, so any band edge, level or trapping that they would bring is left out.", "A carrier is widely spread in the hybrid. In so small a cell its exchange with itself and the size correction then make its level too deep, so that isn't settled. In our tests such acceptors came out 0.15 to 0.35 eV deeper than measured.", "A charge of +1 isn't counted, since its last carriers are probably the band's own, which only so small a cell holds near the defect.", "As the Fermi level rises through the gap, the defect's charge seems to go from +1 to −1, then −2, then −3. (+1/−1) isn't settled, and came out 0.11 eV above the valence-band top and 1.94 eV below the conduction-band bottom. It takes more than one electron at once, but there the charge 0 lies 0.07 eV higher, so near that a negative U isn't shown. (−1/−2) isn't settled, and came out 0.19 eV above the valence-band top and 1.87 eV below the conduction-band bottom. (−2/−3) isn't settled, and came out 0.36 eV above the valence-band top and 1.69 eV below the conduction-band bottom.", "Counting from the valence-band top, the study from r²SCAN's energies, in the same gap, has (+1/−1) unsettled at 0.04 eV; (−1/−2) not settled; (−2/−3) not settled. Not all of that study's levels are settled.", "At a charge of −3, one Ag atom nearby moves 1.5 Å towards the site, and then has 4 Se at 2.62 to 2.95 Å and 1 Ag at 3.05 Å, while one other Ag atom moves 1.3 Å towards the site. At a charge of −2, with one unpaired electron, one Ag atom nearby moves 1.5 Å towards the site, and then has 4 Se at 2.62 to 2.95 Å and 1 Ag at 3.06 Å, while one other Ag atom moves 1.3 Å towards the site. At a charge of −1, one Ag atom nearby moves 1.4 Å towards the site, and then has 4 Se at 2.58 to 2.82 Å and 1 Ag at 3.13 Å, while one other Ag atom moves 1.3 Å, and two Se have formed a bond of 2.48 Å. At a charge of +1, one Se atom nearby moves 2.3 Å, into the empty site, and then has 2 Se at 2.43 Å.", "At a charge of −2 a carrier has a wide orbital, which in so small a cell gains up to 0.08 eV too much by exchange with itself, so it may be bound that much less. At a charge of −2 the structure wasn't relaxed in the hybrid, and may spread the hole too far in so polar a crystal, so its level may be deeper.", "At a charge of +3 and +1 at least one starting structure didn't settle, or rearranged the whole cell, and is left out. At a charge of −1 or above, the vacancy's holes can bond the anions around it in many ways. So further starting structures brought those anions together, or moved one towards the empty site. The most promising new structures, if any, were also relaxed in r²SCAN, and count where it finds them clearly lower. A still lower one isn't ruled out.", "The remaining notes are on the crystal's structure and ground state.", "The crystal lies 5 meV per atom above another structure of this formula, one built by analogy with a form of TmAgTe₂, in space group P-42_1m."], "on_the_method": {"known_error": "This sort of defect wasn't checked systematically, but donors' levels deeper than 0.1 eV were 0.3 eV from measured ones on average, and anion vacancies' 0.5 eV."}}, "run_times": {"this_property": ["Our DFT code, r²SCAN single point (16 atoms, 24 k-points): 23 s on 4 vCPUs (AMD EPYC).", "Our DFT code, HSE06 single point with band energies (16 atoms, 24 k-points, bands at 2 k-points): 3.6 min on 16 vCPUs (AMD EPYC).", "Our DFT code, r²SCAN single point with band energies (16 atoms, 64 k-points, bands at 4 k-points): 29 s on 4 vCPUs (AMD EPYC).", "Our DFT code, r²SCAN DFPT Γ-point phonons, permittivity and Born charges with their ground state (16 atoms, 48 k-points, 960-point k-mesh for the field's response in a reduced basis): 4.7 min on one H100 GPU.", "pydefect, finite-size charge corrections, 80 runs: 2 to 5 s each on 4 vCPUs, summing to 3.2 min.", "Its runs, timed or not, include those on the perfect crystal, and the semilocal search for the defect's structures."]}}